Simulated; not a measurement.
{"formula": "BaZn(BO3)F", "space_group": "P-6", "property": "core-level shift in X-ray photoemission", "of": {"line": "B 1s", "reference": "ZrB₂, in space group 191"}, "method": {"name": "r²SCAN without spin–orbit coupling, with a core electron taken out of one atom in a supercell of 42 atoms, and the valence electrons relaxed (ΔSCF). Our own script subtracts the reference crystal's result", "program": "VASP 6.6.1, with our DFT code and pydefect 0.10.1 for a charged supercell's images", "known_error": "In our tests on 16 lines of oxides with a gap, 11 shifts were 0.4 to 1.5 eV above the measured ones, by 1.1 on average, and the others, which were Ti's and those of the narrow-gap Bi₂O₂Se, were up to 0.8 below them."}, "notes": ["The hole leaves the supercell charged. The screening part includes a correction of +0.85 eV for its periodic images, with the electrons' permittivity of 2.8 to 3.0 that our DFT code gives in r²SCAN.", "Counted from the valence band's top, as the known error's measurements of such crystals are too, a shift tells as much of that top as of the atom's charge. Counted from the Fermi level, as most spectra are, the line would lie higher by up to that top's real distance from the conduction band. The top is r²SCAN's, whose error differs between kinds of state, so a small shift between two crystals with unlike tops may be the functional's.", "A positive shift is a higher binding energy than the reference's. The initial-state part is from the level's depth in the ground state, and the screening part is positive where the hole is screened less well than in the reference. Satellites, vibrations and surfaces are left out.", "The level's depth is from the crystal's own cell, and the screening part from two runs of the supercell with the same settings, with the hole and without. There the hole's atom is a species of its own, and the others may have softer PAW files.", "The reference was calculated at its measured structure.", "The remaining notes are on the crystal's structure and ground state.", "The gap in r²SCAN is typically 20 to 30% too narrow, by our tests."], "values": {"binding_energy_from_the_valence_band_top_eV": 188.94, "binding_energy_shift_eV": 1.04, "initial_state_part_eV": -1.93, "screening_part_eV": 2.97, "counted_from": "the valence band's top", "reference_counted_from": "the Fermi level"}, "structure": {"cell": {"a": 5.062, "c": 4.294}, "sites": [["Ba", "1a", 0, 0, 0], ["Zn", "1d", "1/3", "2/3", 0.5], ["B", "1f", "2/3", "1/3", 0.5], ["O", "3k", 0.3837, 0.074, 0.5], ["F", "1c", "1/3", "2/3", 0]], "relaxed_in": "r²SCAN", "starting_structure": "a measured one from the Crystallography Open Database"}, "ground_state": {"method": "r²SCAN", "program": "our DFT code", "energy_above_hull_meV_per_atom": 8, "magnetic_order": "none"}, "run_times": {"this_property": ["Our DFT code, r²SCAN DFPT permittivity and Born charges with their ground state (7 atoms, 150 k-points, further k-points of its own for the field's response): 13 s on 4 vCPUs (AMD EPYC).", "pydefect, image-charge correction: 2 s on 4 vCPUs (Intel Xeon).", "Its runs, timed or not, include those on its reference."]}}